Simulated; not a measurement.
{"fragment": "CH3C(CH3)NCCH2", "formula": "C5H8N", "face": "NiSi(111)", "about": "Part of a network of reactions for the thermal atomic layer deposition of NiSi on itself. The slab was cut from the crystal at rev-vdW-DF2's lattice (a = 5.156, b = 3.364, c = 5.600 Å), and is 8.2 Å thick, with its lowest 57% of atoms held and Ni and Si outermost. In rev-vdW-DF2 it had the lowest surface energy, by only 1 to 3%, of 39 endings of 9 low-index faces that aren't polar, each in its smallest cell, at chemical potentials midway between those of the film's equilibria with its two neighbouring solids. In rev-vdW-DF2's tests of this slab with Cl, CO and an adatom, a finer k-mesh than the energies' moved an energy of adsorption by up to 0.01 eV (0.8%), a wider cell (where the site was the same) by 0.009 eV (0.7%), and more held layers by 0.03 eV (2.3%), where the percentages are of those energies' mean size.", "method": "Plane-wave PAW DFT. rev-vdW-DF2 made the structures and vibrations, from starts that learned potentials proposed, and r²SCAN+rVV10, optB88-vdW and RPBE are single points on those structures. optB88-vdW is close kin to rev-vdW-DF2, so their agreement shows little, and RPBE has no dispersion, so it binds large fragments too weakly. A star marks what is adsorbed. Each fragment is alone in its cell on a clean face, where a film that grows is crowded and rough. Energies are electronic, with no zero-point energy unless they say so. The slab is Ni42Si48, with its lowest 51 atoms held, in a cell of 1.16 nm² by 25 Å, with a dipole correction. Its k-mesh is 2×2 shifted for structures and 3×3 shifted for energies, which are extrapolated from a Gaussian smearing of 0.2 eV. Each energy had a search for lower electronic states. rev-vdW-DF2's also tested for a magnet, and the other methods have spin only where it found one. Free molecules and solids were relaxed in rev-vdW-DF2 too, in cells and meshes of their own, and each method has one cutoff for them and the slab. Atoms count as bonded within 1.22 times the sum of their covalent radii plus 0.1 Å, and hollows of different stacking aren't told apart. Wavenumbers are with the slab held still, so by the reduced mass the stretch of a bond to one of its atoms is too low, by up to about half where that atom is much the lighter.", "search": "The learned potential PET-MAD relaxed 112 starts, which were made by docking it at random sites. It then tried 96 changes to the lowest. Another learned potential relaxed 144 more starts. DFT relaxed 5 of the proposed structures.", "known_errors": ["Against 9 binding energies of H, O and small molecules on Ru, Rh and Ir, derived from measurements, the mean absolute error was 0.33 eV (29% of the mean size) in rev-vdW-DF2, 0.49 (43%) in r²SCAN+rVV10, 0.33 (29%) in optB88-vdW and 0.29 (25%) in RPBE. In rev-vdW-DF2, all of them were too strong. RPBE's error is mostly that of NH₃ and two alkanes, which it binds too weakly or not at all. In rev-vdW-DF2, 7 differences between them of over 0.2 eV (0.61 on average) were 25% off, and 100% had the right sign. So rev-vdW-DF2 missed our pass mark (0.2 eV and 25%, with differences under 50% off and 85% right in sign). Trends between faces are barely tested. No measured case had a halogen, a precursor or a large ligand, or was on Mo or a compound.", "A random 75 early fragments were searched again, about three times as hard and from another seed. In rev-vdW-DF2 that found a state over 0.1 eV lower (3% of a mean formation energy) in 6 of them, by at most 0.8 eV. The larger ones among them had had about 50 to 65 starts on PET-MAD, where later ones have 112."], "formation_energy_eV": {"reaction": "5 CH4(g) + NH3(g) → CH3C(CH3)NCCH2* + 7.5 H2(g)", "rev-vdW-DF2": 4.14, "r²SCAN+rVV10": 4.55, "optB88-vdW": 4.12, "RPBE": 6.33, "range": "2.21 eV, 46% of their mean size (0.43 eV without RPBE)", "signs": "agree"}, "in_rev-vdW-DF2": {"bonded": "C to 1 Ni; C to 1 Ni and 1 Si; N to 1 Si; C to 1 Si", "bonds_to_the_slab_Å": {"C1–Ni(s)": [2.13], "C4–Si(s)": [1.94], "C4–Ni(s)": [2.03], "N5–Si(s)": [1.79], "C6–Si(s)": [1.99]}, "own_bonds_Å": {"C1–C4": 1.41, "C4–N5": 1.43, "N5–C6": 1.48, "C6–C7": 1.53, "C6–C11": 1.53}, "bader_charge_e": -1.96, "bader_charges_e": {"C1": -0.13, "C4": -0.37, "N5": -1.36, "C6": -0.23, "C7": 0.02, "C11": 0.02}, "work_function_eV": {"clean": 4.92, "with_it": 4.27}, "d_band_centre_of_the_bonded_atoms_when_clean_eV": -2.02, "largest_move_of_a_slab_atom_Å": 0.31, "poses_and_their_eV_above_it_on_the_structures_mesh": [["C to 1 Ni; C to 1 Ni and 1 Si; N to 1 Si; C to 1 Si", 0.0], ["C to 1 Si (×2); C to 1 Ni and 1 Si; N to 1 Si", 0.25], ["C to 1 Ni; C to 1 Ni and 2 Si; N to 1 Si; C to 1 Si", 0.31], ["C to 1 Si (×2); C to 1 Ni and 2 Si; N to 1 Si", 0.37], ["C to 1 Si (×2); C to 1 Ni and 1 Si; N to 1 Ni", 0.49]], "structure_Å": "C1 0.00 0.00 1.84; H2 -0.27 -0.77 2.57; H3 -0.32 1.02 2.08; C4 1.10 -0.23 0.99; N5 1.78 -1.49 1.15; C6 3.15 -1.48 1.71; C7 3.43 -0.22 2.52; H8 2.74 -0.15 3.38; H9 3.34 0.71 1.94; H10 4.46 -0.26 2.91; C11 3.36 -2.69 2.62; H12 2.75 -2.57 3.53; H13 4.42 -2.77 2.91; H14 3.08 -3.63 2.14; Ni(s) -0.55 -0.55 -0.15; Si(s) 1.60 1.05 -0.38; Si(s) 1.14 -2.61 -0.08; Si(s) 4.21 -1.54 0.03"}, "run_times": ["a search for a fragment's poses with the learned potential PET-MAD (104 atoms): 807 s on 16 vCPUs (Intel Xeon).", "relaxations with a learned potential, and not DFT (104 atoms): 36 s on one shared H100.", "rev-vdW-DF2 relaxation of a slab, 6 runs (90 to 104 atoms): 40 to 280 s each on 16 vCPUs (AMD EPYC, Intel Xeon).", "rev-vdW-DF2 single point on a slab, with a search for lower electronic states, 3 runs (90 to 104 atoms): 27 to 279 s each on 16 vCPUs (AMD EPYC).", "r²SCAN+rVV10 single point on a slab, with a search for lower electronic states, 2 runs (90 to 104 atoms): 126 to 554 s each on 16 vCPUs (AMD EPYC, Intel Xeon).", "optB88-vdW single point on a slab, with a search for lower electronic states, 2 runs (90 to 104 atoms): 44 to 53 s each on 16 vCPUs (AMD EPYC).", "RPBE single point on a slab, with a search for lower electronic states, 2 runs (90 to 104 atoms): 29 to 43 s each on 16 vCPUs (AMD EPYC).", "rev-vdW-DF2 force constants of an adsorbate by finite differences in the DFT code, 3 runs (104 atoms): 368 to 698 s each on 16 vCPUs (AMD EPYC, Intel Xeon)."]}